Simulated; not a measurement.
{"formula": "Y3Pd2Ga4", "space_group": "C2/m", "property": "optical response and colour of a metal", "method": {"name": "r²SCAN", "program": "dft", "known_error": "In our tests on 21 metals, its reflectance near 633 nm missed the measured one by 4 percentage points in the median, but by 19 to 28 in copper, TiN and AuAl₂, and in an earlier test by 38 in VN."}, "notes": ["The spectrum is that of independent particles, without local fields or spin–orbit coupling. The free electrons' damping isn't calculated, but taken as 0.1 eV. The transitions between bands are smeared by 0.1 eV, and their lifetimes, which would smooth peaks and dips, are left out.", "A reflectance is a flat surface's at normal incidence, and the colour is that of its mirror reflection in daylight. They and ε are means over polarisations. The film is free-standing and has that mean ε, and the sunlight is AM1.5G. The sphere is far smaller than the wavelength, and a value for a range is a mean over photon energy.", "The lowest plasmon is taken as the first energy at which ε₁ rises through zero with an ε₂ under 2, or under 5 if that zero is sharp. The strongest peak of energy loss can lie far higher. Over 8 eV ε₁ often grazes zero, so the plasmon can be many eV wide, and another zero could have counted. Its energy hasn't been tested against measurement."], "structure": {"cell": {"a": 10.522, "b": 4.257, "c": 8.416, "beta": 103.33}, "sites": [["Y", "2a", 0, 0, 0], ["Y", "4i", 0.3763, 0, 0.6254], ["Pd", "4i", 0.3071, 0, 0.2421], ["Ga", "4i", 0.081, 0, 0.6492], ["Ga", "4i", 0.2951, 0, 0.9321]], "relaxed_in": "r²SCAN", "starting_structure": "a calculated one from the Alexandria database"}, "values": {"unscreened_plasma_energy_of_free_electrons_eV": 3.63, "least_unscreened_plasma_energy_over_polarisations_eV": 2.79, "polarisation_of_plasmon_and_onset": "in the direction in which the crystal conducts best", "lowest_plasmon_eV": 13.91, "interband_onset_eV": null, "reflectance_percent": {"450 nm": 40, "550 nm": 52, "633 nm": 60, "650 nm": 59}, "permittivity_at_633_nm": {"ε1": -7.0, "ε2": 15}, "interband_ε2": {"0.5 eV": 52, "0.75 eV": 44, "1 eV": 37, "1.25 eV": 30, "1.5 eV": 24, "2 eV": 14, "3 eV": 8.2, "5 eV": 8.2}, "plasmonic_quality_−ε1/ε2_at_633_nm": 0.47, "colour_CIELAB": {"L*": 77, "a*": 4, "b*": 13, "C*": 14}, "sunlight_absorbed_by_an_opaque_piece_percent": 43, "daylight_through_a_10_nm_film_percent": 39, "width_of_hyperbolic_range_eV": 0.0, "absorption_of_a_small_sphere_in_water_um2_per_um3": {"400 to 700 nm": 23, "700 to 1350 nm": 5.5}, "mean_interband_ε2_from_800_to_2500_nm": 36}, "ground_state": {"method": "r²SCAN", "program": "dft", "energy_above_hull_meV_per_atom": 89, "magnetic_order": "none"}, "notes_on_the_results": {"notes": ["The free electrons' plasma energy is 3.63 eV (4.6 along b, 3.3 at 37° from c and 2.8 at 23° from a). The plasmon is given for light polarised in the direction in which the crystal conducts best. That polarisation's ε₁ first rises through zero at 2.42 eV, but with an ε₂ of 6.8 that is too damped to count as a plasmon. The lowest zero that is sharp, or has little loss, is the plasmon at 13.91 eV.", "Up to 8 eV, the mean ε₂ of the transitions between bands has a local peak of 10 at 4.2 eV. For light polarised in the direction in which the crystal conducts best, the ε₂ of the transitions between bands is already over 1 at 0.3 eV, the lowest energy that is looked at, so no onset is given. A clear window, in which it stays under 1 just above the plasmon, is looked for only where the plasmon lies under 5 eV.", "At 633 nm, by axis, ε is −13 + 17i at 47° from c, −7.0 + 13i along b and −1.3 + 14i at 34° from a. Depending on the polarisation, the reflectance runs from 51 to 68%, a contrast of 17 points.", "The absorption of a small sphere of it in water has no strong, clear peak between 0.5 and 5 eV, but rises to 58 μm² per μm³ by 5 eV. The sphere's plasmon needs ε₁ near −3.5 and a small ε₂.", "From 2.38 eV to 3.22 eV, ε₁ is negative for one polarisation and positive for another, and that is the widest of several such stretches. But to count as hyperbolic it has to be larger in size than ε₂ in both, and no such range is 0.05 eV wide. Within that stretch it comes nearest at 2.89 eV, where ε is −2.6 + 7.3i at 50° from c and 3.1 + 8.8i along b.", "The remaining notes are on the crystal's structure and ground state.", "Another structure of this formula, one from Alexandria in space group C2/m too but with its atoms arranged differently, lies 88 meV per atom below the crystal."]}, "run_times": {"this_property": ["r²SCAN single point with independent-particle optics (9 atoms, 384 k-points, 140 bands, k·p interpolation between the k-points): 76 s on 16 vCPUs (Intel Xeon)."]}}